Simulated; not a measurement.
{"material": "Pm-3m TmMg(100) on Fm-3m Ag(100)", "family": "joints between two conductors", "design": {"substrate": "Ag", "film": "TmMg", "fit": 1}, "method": "One abrupt interface between two stoichiometric slabs in vacuum, at 0 K, with the film strained to the substrate. Indices are on the axes of each space group's standard setting. Each crystal was relaxed beforehand in r²SCAN+rVV10 in VASP. The learned potential PET-MAD ranked its faces and endings, and with D3 chose the arrangement, and but for magnetic metals and some other magnets set the film's thinning and inner displacements and each slab's far face, which DFT holds as they are. r²SCAN+rVV10 in our DFT code (PAW, 480 eV, dipole correction) relaxed up to 6 Å on each side of the interface, and the same atoms of each slab alone, for up to three pairs of endings. The values are those of the pair with the highest work of separation less the cost of its two cuts, which is the potential's less what the bare slabs gain in DFT.", "check_against_measurements": {"summary": "The works were compared with published values for 30 pairs. The 6 pairs of solid elements, whose values rest on estimated surface energies, were 0.27 J/m² off (root mean square), but the 24 of a metal on a carbide, nitride or boride, mostly measured as liquid drops and then raised by 28% (the median by which the solid metals' calculated surface energies exceed their liquids' measured surface tensions), were 1.3 J/m² too high on average, and their differences hardly beat predicting none (1.15 against 1.26 J/m²). The work functions of 41 faces, nearly all of elements, were 0.31 eV off, and 0.11 eV too low on average. Works between other compounds, and the distance, are unchecked. About a fifth of the library was added after this comparison: most of its magnets, ordered alloys and semimetals, every crystal of over 24 atoms, and those with Pr, Nd or a noble gas.", "properties": {"work of separation": {"bar": "missed, with an error in a change of 1.18 J/m², against a bar of 0.45 and 1.44 for predicting no change", "least_change_taken_as_resolved": "1.45 J/m²"}, "contact potential": {"bar": "missed, with an error in a change of 0.41 eV, against a bar of 0.30 and 0.82 for predicting no change", "least_change_taken_as_resolved": "0.45 eV"}}}, "known_limit": "Where our DFT code holds a lanthanide's 4f shell in the core, it uses pslibrary's PAW files with an added f projector. That projector was set by agreement with VASP, so a repeat in VASP isn't wholly independent.", "warnings": ["The 4f electrons of Tm are held in the core, as for a trivalent atom, by pslibrary's PAW files with an added f projector that was set by agreement with VASP.", "Nothing tests whether the two crystals would react, or whether this interface could be grown. Other faces, endings or oxygen contents can give very different values."], "substrate": {"formula": "Ag", "space_group": "Fm-3m", "lattice_lengths_A": [4.083, 4.083, 4.083], "face": "(100)", "cells_in_the_ending": 1, "outer_planes_before_relaxing": "Ag, Ag at 2.0 Å", "bare_work_function_eV": 4.34}, "film": {"formula": "TmMg", "space_group": "Pm-3m", "lattice_lengths_A": [3.736, 3.736, 3.736], "face": "(100)", "cells_in_the_ending": 1, "outer_planes_before_relaxing": "Tm, Mg at 1.9 Å", "note": "The lattice lengths are the unstrained crystal's, and the bare levels the strained film's.", "bare_work_function_eV": 3.13}, "fit": "5 cells of TmMg(100) on 8 of Ag(100), with [02-1] along [001], in 66.7 Å² and 88 atoms; the film is strained by −2.3% and −2.3% in the plane and +3.1% along its normal", "values": {"work_of_separation_J_per_m2": 2.36, "shortest_distance_across_A": 2.7, "contact_potential_eV": -1.2}, "standard_errors": {}, "definitions": {"work_of_separation_J_per_m2": "The energy to part the interface into two relaxed slabs, with the film still strained.", "shortest_distance_across_A": "The shortest distance between an atom of the substrate and one of the film.", "contact_potential_eV": "The film's work function less the substrate's, on the bare faces that join."}, "search": ["the learned potential PET-MAD, with D3's dispersion, relaxed 32 placings of 2 pairs of endings, and has a work of separation of 2.32 J/m² for this one", "TmMg ends, before relaxing and in one cell of its face, in Tm, Mg at 1.9 Å", "the potential has no spin, and was given Y in place of Tm"], "other_endings": ["in the same DFT with TmMg ending in Mg, Tm at 1.9 Å, which ranks 0.80 J/m² behind: contact potential −0.87 eV and work of separation 1.61 J/m² (its joined cell's furthest atom, of Mg, moved 0.58 Å)"], "bonding": "shortest distance across 2.70 Å (Tm–Ag, the film's atom first); contacts within 1.17 times their covalent radii and 0.7 Å of both atoms' shortest: Tm–Ag 25.5 per nm² at 2.70–3.50 Å", "structure": {"cell_A": [[5.774, 5.774, 0.0], [-5.774, 5.774, 0.0], [0.0, 0.0, 40.32]], "symbols": "Ag Ag Ag Ag Ag Ag Ag Ag Ag Ag Ag Ag Ag Ag Ag Ag Ag Ag Ag Ag Ag Ag Ag Ag Ag Ag Ag Ag Ag Ag Ag Ag Ag Ag Ag Ag Ag Ag Ag Ag Ag Ag Ag Ag Ag Ag Ag Ag Mg Tm Mg Tm Mg Tm Mg Tm Mg Tm Mg Tm Mg Tm Mg Tm Mg Tm Mg Tm Mg Tm Mg Tm Mg Tm Mg Tm Mg Tm Mg Tm Mg Tm Mg Tm Mg Tm Mg Tm", "substrate_atoms": 48, "positions_from_the_learned_potential_A": [[-1.45, 4.33, 6.87], [2.89, 8.66, 8.88], [-1.44, 4.33, 10.92], [2.9, 8.63, 12.96], [-1.35, 4.29, 14.91], [-2.77, 3.02, 17.09], [-1.45, 7.22, 6.87], [-2.89, 5.77, 8.88], [-1.44, 7.22, 10.92], [-2.89, 5.78, 12.97], [-1.39, 7.3, 14.92], [-2.89, 5.77, 16.6], [1.44, 1.45, 6.87], [5.77, 5.77, 8.88], [1.44, 1.45, 10.92], [5.74, 5.76, 12.97], [1.37, 1.5, 14.92], [-5.64, 5.65, 17.1], [1.44, 4.33, 6.87], [-0.0, 2.89, 8.88], [1.44, 4.33, 10.92], [0.0, 2.89, 12.93], [1.47, 4.39, 15.13], [-0.02, 2.9, 17.03], [1.44, 7.22, 6.87], [-0.0, 5.77, 8.88], [1.44, 7.22, 10.92], [0.04, 5.79, 12.96], [1.5, 7.19, 15.11], [-0.14, 5.91, 17.15], [1.44, 10.11, 6.87], [-0.0, 8.66, 8.88], [-4.33, 4.33, 10.92], [-0.0, 8.66, 12.93], [1.4, 10.02, 14.9], [0.0, 8.66, 17.04], [4.33, 4.33, 6.87], [2.89, 2.89, 8.88], [4.33, 4.33, 10.92], [2.88, 2.92, 12.97], [4.26, 4.35, 15.11], [-3.03, 8.52, 17.17], [4.33, 7.22, 6.87], [2.89, 5.77, 8.88], [-1.44, 1.45, 10.92], [2.89, 5.77, 12.99], [4.31, 7.15, 15.09], [2.93, 5.77, 17.5], [1.8, 2.3, 33.45], [0.64, 4.61, 31.39], [1.8, 2.3, 29.39], [0.64, 4.61, 27.41], [1.8, 2.3, 25.48], [0.65, 4.58, 23.48], [1.88, 2.22, 21.5], [0.82, 4.45, 19.48], [-0.51, 6.92, 33.45], [-1.67, 9.23, 31.39], [-0.51, 6.92, 29.39], [-1.67, 9.23, 27.41], [-0.51, 6.92, 25.48], [-1.64, 9.24, 23.46], [-0.58, 6.83, 21.5], [-1.53, 9.4, 19.51], [0.64, 10.38, 33.45], [-0.51, 1.15, 31.39], [0.65, 10.38, 29.39], [-0.51, 1.15, 27.41], [0.64, 10.38, 25.48], [-0.52, 1.17, 23.47], [0.74, 10.48, 21.49], [-0.69, 1.29, 19.49], [-1.66, 3.45, 33.45], [-2.82, 5.76, 31.39], [-1.66, 3.45, 29.39], [-2.82, 5.77, 27.41], [-1.67, 3.46, 25.48], [-2.82, 5.77, 23.56], [-1.75, 3.54, 21.49], [-2.79, 5.78, 19.37], [2.95, 5.76, 33.45], [1.8, 8.07, 31.39], [2.95, 5.76, 29.39], [1.8, 8.07, 27.41], [2.95, 5.77, 25.48], [1.76, 8.07, 23.47], [2.93, 5.78, 21.55], [1.64, 7.91, 19.48]], "relaxed_positions_A": [[-1.45, 4.33, 6.87], [2.89, 8.66, 8.88], [-1.44, 4.33, 10.92], [2.9, 8.62, 12.96], [-1.34, 4.28, 14.89], [-2.76, 3.03, 17.1], [-1.45, 7.22, 6.87], [-2.89, 5.77, 8.88], [-1.44, 7.22, 10.92], [-2.89, 5.78, 12.98], [-1.38, 7.31, 14.91], [-2.89, 5.77, 16.55], [1.44, 1.45, 6.87], [5.77, 5.77, 8.88], [1.44, 1.45, 10.92], [5.73, 5.77, 12.97], [1.35, 1.51, 14.91], [-5.62, 5.64, 17.12], [1.44, 4.33, 6.87], [-0.0, 2.89, 8.88], [1.44, 4.33, 10.92], [0.0, 2.89, 12.93], [1.46, 4.41, 15.14], [-0.03, 2.91, 17.05], [1.44, 7.22, 6.87], [-0.0, 5.77, 8.88], [1.44, 7.22, 10.92], [0.05, 5.79, 12.97], [1.52, 7.19, 15.12], [-0.15, 5.93, 17.17], [1.44, 10.11, 6.87], [-0.0, 8.66, 8.88], [-4.33, 4.33, 10.92], [-0.0, 8.66, 12.93], [1.39, 10.01, 14.89], [0.01, 8.67, 17.05], [4.33, 4.33, 6.87], [2.89, 2.89, 8.88], [4.33, 4.33, 10.92], [2.88, 2.93, 12.97], [4.25, 4.34, 15.13], [-3.06, 8.49, 17.19], [4.33, 7.22, 6.87], [2.89, 5.77, 8.88], [-1.44, 1.45, 10.92], [2.89, 5.77, 13.0], [4.31, 7.14, 15.11], [2.93, 5.77, 17.59], [1.8, 2.3, 33.07], [0.64, 4.61, 31.02], [1.8, 2.3, 29.01], [0.64, 4.61, 27.03], [1.8, 2.3, 25.11], [0.66, 4.58, 23.22], [1.88, 2.21, 21.34], [0.81, 4.48, 19.39], [-0.51, 6.92, 33.07], [-1.67, 9.23, 31.02], [-0.51, 6.92, 29.01], [-1.67, 9.23, 27.03], [-0.51, 6.92, 25.11], [-1.64, 9.25, 23.21], [-0.59, 6.83, 21.34], [-1.55, 9.39, 19.4], [0.64, 10.38, 33.07], [-0.51, 1.15, 31.02], [0.64, 10.38, 29.01], [-0.51, 1.15, 27.03], [0.64, 10.38, 25.11], [-0.53, 1.18, 23.22], [0.73, 10.47, 21.33], [-0.67, 1.27, 19.41], [-1.67, 3.45, 33.07], [-2.82, 5.77, 31.02], [-1.67, 3.46, 29.01], [-2.82, 5.77, 27.03], [-1.67, 3.46, 25.11], [-2.82, 5.77, 23.34], [-1.76, 3.54, 21.34], [-2.81, 5.77, 19.24], [2.95, 5.76, 33.07], [1.8, 8.07, 31.02], [2.95, 5.76, 29.01], [1.8, 8.08, 27.03], [2.95, 5.77, 25.11], [1.76, 8.06, 23.22], [2.94, 5.77, 21.39], [1.66, 7.91, 19.39]], "largest_force_eV_per_A": 0.055}, "run_times": ["structure search with the learned potential PET-MAD and D3 (88 atoms): 138 s on 16 vCPUs (AMD EPYC).", "r²SCAN+rVV10 relaxation of a slab in our DFT code, 5 runs (40 to 88 atoms): 23 to 432 s each on 16 vCPUs (Intel Xeon).", "r²SCAN+rVV10 single point of a slab in our DFT code, 5 runs (40 to 88 atoms): 26 to 318 s each on 16 vCPUs (AMD EPYC, Intel Xeon)."]}